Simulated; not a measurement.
{"property": "XPS core-level shifts at a defect", "host": "silicon", "formula": "Si", "space_group": "Fd-3m", "defect": "a vacancy of Si next to an interstitial F", "symbol": "v_Si–F_i(+1)", "charge": 1, "series": ["Core-level shifts of F in silicon", "Core-level shifts of the host's atoms around an interstitial guest next to a vacancy of Si in silicon"], "method": "Every value is calculated by DFT, and not measured, in the plane-wave PAW program VASP 6.6.1. The cell has 216 sites, on a lattice from r²SCAN in our DFT code, with one mean-value k-point, a cutoff of 410 eV and the PAW files F and Si_GW. The start is the lowest state of this charge in an earlier search of many sites, shapes and spins, in r²SCAN and HSE06. Its relaxation is in the meta-GGA r²SCAN, as a closed shell. That state's bonds, charges and core levels are used to choose at most three atoms, within 5.5 Å of the defect. On that structure, r²SCAN, the screened hybrid HSE06 and the GGA PBEsol give each one's binding energy as the difference of two total energies (ΔSCF), without and with a whole core hole. Its electron leaves the cell, the valence electrons relax, and the atoms and the other core electrons are held. The hole has no spin, and there is no spin–orbit coupling. Such an energy holds a constant of the PAW file, so only its shift is given, from a reference in the same supercell. Our own code aligns each cell with the perfect one by its far atoms' core levels, and takes out the potential of a charged defect's images, as Kumagai and Oba's point charges (Phys. Rev. B 89, 195205) in the crystal's calculated static permittivity. The warm-ups start from neutral atoms' density, which in a charged cell draws a harmless warning from VASP's mixer (BRMIX).", "definitions": "A positive shift is to a higher binding energy. It's that between two peaks of one sample, with one Fermi level, in the limit of few defects. A defect that moves the Fermi level also moves all the peaks together, which isn't counted. A charged defect's own potential is counted, with no screening by free carriers or by a nearby defect of the other sign. The initial-state part is from the Kohn–Sham core level in the ground state, and the screening part is the rest, which is negative where the electrons screen the hole better than at the reference. The final state is the one that an SCF with a closed shell reached, and there are no satellites, widths or intensities. Few atoms lie beside a dilute defect, so a shift doesn't show that its peak could be seen. A small v is a vacancy.", "lab_check": "This method missed its lab check, whose mark was a mean miss of 25%. On 36 shifts of a host's atom with one or two known bonds changed, r²SCAN's mean miss was 0.63 eV, or 56% of the measured shifts' mean size (59% in HSE06 and 52% in PBEsol). Of the 34 that were measured at 0.3 eV or more, it gave 33 the right sign and 1 almost no shift, but it gave the smaller shift of Si–H in silicon the wrong sign. All are lines of O, C, Si, Ge or As, so no metal's line was checked, and none was measured at a lone defect in a bulk crystal. They are of the same bond at a surface, at an interface or in a film, where its strain, screening and charge differ. Our shift was too large in 13 of the 14 where our defect was charged (mostly O–H), and too small in 15 of the 22 where it was neutral. On 6 shifts between two forms of a guest, mostly in heavily doped or implanted samples, r²SCAN's mean miss was 2.55 eV (89%), with every sign right. Most of that miss is from two shifts in SiO₂ between forms of opposite charge, which it made about 2.5 times too large.", "known_error": "In our tests in r²SCAN, a cell about twice as large moved 35 shifts at 16 charged defects by a mean 0.02 eV (1.5% of their mean size) and at most 0.08, and 12 shifts at 6 neutral ones by a mean 0.04 eV (6%) and at most 0.15, at a deep defect in silicon. A cutoff of 600 eV with harder PAW files for the light elements moved 20 shifts by a mean 0.01 eV (0.7%). Like atoms' core levels in the perfect cells differ by up to 0.04 eV, and mostly by under 0.01, so a shift of under 0.1 eV means little. Searching 61 defects again, with three times the random moves, found a lower state at 7 of their 183 stable charges (4%).", "notes": ["With one k-point, atoms that should be alike beside a deep defect in silicon can differ in their places and shifts, and the most shifted of them is the one given. ", "In our tests on a few gas molecules, the frozen core of this PAW file for Si made Si 2p shifts about 10% larger than all-electron ΔSCF's in PySCF with bonds to F or Cl, and about 20% with bonds to O."], "lines": [{"line": "F 1s", "atom": "F1", "which": "the defect's own F", "neighbours_in_r²SCAN": "1 Si at 1.66 Å", "against": "the line of F_i(+1) in the same crystal", "shift_eV": {"r²SCAN": -2.19, "HSE06": -2.14, "PBEsol": -2.09}, "agreement_between_methods": "The three methods agree on the sign. They span 0.10 eV, or 5% of their mean size.", "parts_in_r²SCAN_eV": {"initial_state": -2.01, "screening": -0.18}, "alignment_and_images_included_in_r²SCAN_eV": -0.07, "reference_sites_in_r²SCAN": [{"neighbours": "2 Si at 1.75 Å"}]}, {"line": "Si 2p", "atom": "Si2", "which": "the Si whose bonds the defect changes most, or one of several such, which is on or near a site of its own, 1.7 Å from the nearest part of the defect", "neighbours_in_r²SCAN": "1 F at 1.66 Å and 3 Si at 2.33 to 2.36 Å", "against": "the line of Si in the perfect crystal", "shift_eV": {"r²SCAN": 1.26, "HSE06": 1.29, "PBEsol": 1.11}, "agreement_between_methods": "The three methods agree on the sign. They span 0.18 eV, or 15% of their mean size.", "parts_in_r²SCAN_eV": {"initial_state": 1.0, "screening": 0.26}, "alignment_and_images_included_in_r²SCAN_eV": 0.16, "reference_sites_in_r²SCAN": [{"neighbours": "4 Si at 2.36 Å"}]}, {"line": "Si 2p", "atom": "Si5", "which": "of the Si at and around the defect, the one with the largest initial-state shift, which is on or near a site of its own, 2.6 Å from the nearest part of the defect", "neighbours_in_r²SCAN": "3 Si at 2.32 to 2.33 Å and 1 F at 2.79 Å", "against": "the line of Si in the perfect crystal", "no_value": {"r²SCAN": "With the core hole, the far atoms feel about half of the usual charge or less, by a rough test of ours. So unless a filled defect level is only polarised, the valence band may have given the defect much of an electron, leaving a hole spread over the cell, whose energy this cell can't give."}}], "structure_in_r²SCAN": {"shape": "One F lies between the sites, with 1 Si at 1.66 Å. A 4-fold site of Si is empty, 1.01 Å from the F.", "largest_force_eV_per_Å": 0.03, "triplet_above_the_closed_shell_at_this_structure_and_k_point_eV": 0.47, "nearest_and_most_shifted_atoms": {"columns": "atom, x, y and z (Å from the defect's middle), and initial-state shift (eV; F 1s and Si 2p) from its own site in the perfect crystal, or for one of the defect's own atoms from its reference", "rows": ["F1 0.191 0.195 0.426 -2.01", "Si2 1.258 1.255 1.126 +1.00", "Si3 1.043 -1.485 -1.858 +0.57", "Si4 -1.481 1.039 -1.859 +0.58", "Si5 -1.725 -1.728 1.081 +1.17", "Si6 -0.173 2.601 2.375 +0.10", "Si7 2.603 -0.178 2.374 +0.10", "Si8 2.519 2.515 -0.418 +0.19", "Si9 -2.914 -0.147 2.308 +0.42", "Si10 -0.144 -2.917 2.308 +0.42", "Si11 2.435 -2.811 -0.445 +0.39", "Si12 -2.807 2.431 -0.445 +0.40", "Si13 -1.529 1.183 3.682 +0.28", "Si14 1.187 -1.533 3.682 +0.28", "Si15 2.497 -0.173 -3.151 +0.24", "Si16 -0.168 2.494 -3.151 +0.24", "Si17 -2.934 -2.938 -0.486 +0.42"]}, "references": {"F_i(+1)": "One F lies between the sites, with 2 Si at 1.75 Å. Of the host's other atoms, these have drawn apart: Si–Si from 2.36 to 3.50 Å."}, "primitive_cell_Å": ["0.0000 2.7221 -2.7221", "-2.7221 -2.7221 0.0000", "0.0000 2.7221 2.7221"], "supercell_matrix": [[-3, -6, -3], [-3, 0, 3], [-3, 0, -3]], "nearest_image_Å": 16.3}, "run_times": ["r²SCAN relaxation in VASP, with core levels and a triplet's single point, 2 runs (216 to 217 atoms): 1,629 to 3,444 s each on 16 vCPUs (AMD EPYC).", "r²SCAN relaxation of the perfect cell in VASP, with core levels and Bader charges (216 atoms): 645 s on 16 vCPUs (AMD EPYC).", "r²SCAN single point in VASP, and its Bader charges in critic2 (216 atoms): 600 s on 16 vCPUs (AMD EPYC).", "r²SCAN single points without a core hole and with each, in VASP, from a semilocal warm-up, 3 runs (216 to 217 atoms): 562 to 1,489 s each on 16 vCPUs (AMD EPYC, Intel Xeon).", "HSE06 single point without a core hole, in VASP, from a semilocal warm-up, 3 runs (216 to 217 atoms): 1,399 to 1,736 s each on 16 vCPUs (AMD EPYC).", "HSE06 single point with a core hole, in VASP, from a semilocal warm-up, 4 runs (216 to 217 atoms): 1,314 to 1,964 s each on 16 vCPUs (AMD EPYC).", "PBEsol single points without a core hole and with each, in VASP, from a semilocal warm-up, 3 runs (216 to 217 atoms): 415 to 762 s each on 16 vCPUs (AMD EPYC, Intel Xeon).", "PBEsol single point without a core hole, in VASP, from a semilocal warm-up (216 atoms): 205 s on 16 vCPUs (AMD EPYC)."]}